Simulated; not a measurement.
{"formula": "Ba3Ga2Sb4", "space_group": "C2/m", "property": "electric field gradients and quadrupole couplings", "method": {"name": "r²SCAN+rVV10", "program": "dft", "known_error": "In our tests on 74 crystals, 83 quadrupole couplings of various elements lay typically 10% from the measured ones, and within 25% four times in five, though small ones can be far off."}, "notes": ["The gradients are for atoms at rest. Vzz is the tensor's principal value of largest size. A coupling is the size of eQVzz/h, for the isotope's tabulated quadrupole moment Q (Stone, IAEA, INDC(NDS)-0833, 2021). A site's number counts its element's sites in the structure's order.", "Spin–orbit coupling is left out, which can move the gradients at and beside Sb. In our tests it moved some heavy elements' by next to nothing, and Bi's in Bi₂Se₃ by over half."], "caution": "Some of these results are doubtful; see the notes after them.", "values": {"sites": {"Ba1": {"Vzz_1e21_V_per_m2": 5.06, "asymmetry": 0.01, "isotope": "137Ba", "quadrupole_coupling_size_MHz": 28.9, "highest_NQR_line_MHz": 14.4}, "Ba2": {"Vzz_1e21_V_per_m2": 3.46, "asymmetry": 0.13, "isotope": "137Ba", "quadrupole_coupling_size_MHz": 19.8, "highest_NQR_line_MHz": 9.91}, "Ga": {"Vzz_1e21_V_per_m2": -2.98, "asymmetry": 0.0, "isotope": "69Ga", "quadrupole_coupling_size_MHz": 12.3, "highest_NQR_line_MHz": 6.16}, "Sb1": {"Vzz_1e21_V_per_m2": 13.7, "asymmetry": 0.55, "Vzz_axis": "along b", "isotope": "121Sb", "quadrupole_coupling_size_MHz": 179, "highest_NQR_line_MHz": 51.1}, "Sb2": {"Vzz_1e21_V_per_m2": 37.2, "asymmetry": 0.3, "Vzz_axis": "at 20° to its shortest bond (to Ga)", "isotope": "121Sb", "quadrupole_coupling_size_MHz": 489, "highest_NQR_line_MHz": 144}}}, "structure": {"cell": {"a": 17.307, "b": 4.67, "c": 8.13, "beta": 109.77}, "sites": [["Ba", "2a", 0, 0, 0], ["Ba", "4i", 0.1347, 0, 0.5574], ["Ga", "4i", 0.333, 0, 0.0226], ["Sb", "4i", 0.2137, 0, 0.1832], ["Sb", "4i", 0.4773, 0, 0.2921]], "relaxed_in": "r²SCAN+rVV10", "starting_structure": "a calculated one from the Open Quantum Materials Database"}, "ground_state": {"method": "r²SCAN+rVV10", "program": "dft", "energy_above_hull_meV_per_atom": 51, "magnetic_order": "none"}, "notes_on_the_results": {"notes": ["By Löwdin's projections, Sb1's p orbital along the axis of Vzz holds 1.11 electrons, and the two across it 1.26 each on average; Sb2's p orbital along the axis of Vzz holds 0.97 electrons, and the two across it 1.35 each on average. These counts move charge from anions to cations, so they compare only between sites with like neighbours, and to about 0.03 electron. In our tests such counts followed large changes of a gradient, but not always those of about 10%.", "At Ba1, Ba2 and Ga, a coarser mesh of k-points may change the gradient by up to a quarter, or by 0.04 × 10²¹ V/m² where it is small."]}, "run_times": {"this_property": ["r²SCAN+rVV10 single point with electric field gradients, 2 runs (9 atoms): 21 s (648 k-points) and 25 s (1,280 k-points) on 16 vCPUs (AMD EPYC).", "r²SCAN+rVV10 single point (9 atoms, 324 k-points): 21 s on 16 vCPUs (AMD EPYC).", "Together these used 18 vCPU-minutes."]}}